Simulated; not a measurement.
{"formula": "C9H6CrO3", "space_group": "P2_1/m", "property": "point defect", "of": {"defect": "Cl on O's site", "site": ["O", "4f", 0.4275, 0.0631, 0.2759]}, "method": {"name": "r²SCAN+rVV10 supercell at one k-point, searched from several starting structures in PBEsol, relaxed in VASP, given its energies by single points in our DFT code, corrected for its size, and set against HSE06's band edges", "program": "VASP 6.6.1 for the supercells' structures, with our DFT code for their energies, our DFT code for the band edges and the permittivity, and pydefect 0.10.1 for the correction", "known_error": "Twenty donors' levels were 0.15 eV from measured ones on average, but the seven deeper than 0.1 eV were 0.4 off and the worst 1.4; formation energies were 0.5 eV off for Schottky and Frenkel pairs, nearly all in halides, and a like calculation of neutral oxygen vacancies was 0.8 eV off. All those tests but the oxygen vacancies' had VASP's energies for the supercells, and not our DFT code's. The cells weren't relaxed again in our DFT code, which would usually change the energies only slightly. A capture's relaxation and emission peak are more sensitive to that."}, "notes": ["Charges from +1 to −1 were calculated, in a supercell of 114 atoms whose images lie 9.4 Å apart. There, at one mean-value k-point, away from Γ, VASP relaxed eleven defect structures with PBEsol, and then, with r²SCAN+rVV10, the best at each charge that the defect held. A relaxation stops, often at its first step in the second functional, once it is predicted to gain under 4 meV more in the first or 8 meV in the second, and that gain is counted. One that runs out of steps may have up to 50 meV left. The size correction (after Kumagai and Oba) uses a static permittivity of 3.6 to 3.9 by axis. Of two sites it is on the one that is lowest at a charge of +1, by 0.04 eV in PBEsol. Its other charges were started only there, and on another site its levels may differ.", "Only the nearest neighbours are listed, so longer bonds may be left out. In such a compound of Cr, HSE06's gap may be too wide as well as too narrow, and the levels' depths err with it. The edges' error also passes into the formation energies of charged states, and of those with a shallow or localised carrier.", "The remaining notes are on the crystal's structure and ground state.", "In a crystal of molecules, the gap in r²SCAN+rVV10 was typically 35 to 45% narrower than by G₀W₀ in our tests."], "caution": "Some of these results are doubtful; see the notes after them.", "values": {"host_band_gap_eV": 4.17, "stable_charges": [1, 0, -1], "transition_levels": [{"charges": "+1/0", "above_valence_band_eV": 1.63, "below_conduction_band_eV": 2.54}, {"charges": "0/-1", "above_valence_band_eV": 3.4, "below_conduction_band_eV": 0.77}], "formation_energy_with_fermi_level_at_valence_band_top_eV": {"+1": 1.53, "0": 3.16, "-1": 6.57}, "formation_energy_with_fermi_level_in_mid_gap_eV": 3.16, "growth_for_these_energies": {"chemical_potentials_from_elements_at_0_K_eV": {"Cl": -1.48, "O": -2.6}, "in_equilibrium_with": ["the phases into which the crystal would decompose, in its place", "elemental C", "solid CH₄ from the Materials Project", "solid Cr(OH)₃ (structure by analogy)", "solid CrO(OH) from the Materials Project", "solid CrCl₃·6H₂O from the Materials Project"]}, "unpaired_electrons": {"+1": 0, "0": 1, "-1": 0}, "capture_of_a_carrier": {"charge_before": 1, "captures": "electron", "zero_phonon_line_eV": 2.54, "relaxation_energy_eV": 0.78, "mean_phonon_energy_meV": 79, "huang_rhys_factor": null, "classical_barrier_to_nonradiative_capture_eV": null, "emission_peak_if_radiative_eV": 1.76, "emission_width_at_300_K_eV": 0.61}}, "structure": {"cell": {"a": 5.878, "b": 10.782, "c": 6.422, "beta": 99.8}, "sites": [["Cr", "2e", 0.1669, 0.25, 0.4828], ["H", "4f", 0.1074, 0.0187, 0.7316], ["H", "4f", 0.2559, 0.6345, 0.3968], ["H", "4f", 0.4698, 0.1351, 0.8642], ["C", "2e", 0.944, 0.25, 0.2491], ["C", "4f", 0.099, 0.6843, 0.3358], ["C", "4f", 0.1053, 0.1192, 0.7369], ["C", "4f", 0.3115, 0.1851, 0.8108], ["C", "4f", 0.3252, 0.1347, 0.3592], ["O", "2e", 0.7957, 0.25, 0.1048], ["O", "4f", 0.4275, 0.0631, 0.2759]], "relaxed_in": "r²SCAN+rVV10", "starting_structure": "a measured one from the Crystallography Open Database"}, "ground_state": {"method": "r²SCAN+rVV10", "program": "our DFT code", "energy_above_hull_meV_per_atom": 354, "magnetic_order": "none"}, "notes_on_the_results": {"notes": ["Aligned by the mean electrostatic potential, HSE06's valence-band top lies 0.40 eV below r²SCAN+rVV10's, and its conduction-band bottom 0.44 eV above r²SCAN+rVV10's, whose gap is 3.34 eV with the supercell's settings. Unless it is said below, a deep level stays put while those edges move, so its depth changes by that edge's shift.", "The formation energies and levels are from single points in our DFT code with r²SCAN+rVV10, at the same k-point, on the structures that VASP relaxed: the perfect cell's and the defect's at charges of +1, 0 and −1. The elements' energies are our DFT code's too, as the chemical potentials are. The structures, the spins, the orbitals that decide which states count and the relaxation that follows a capture are VASP's. So are r²SCAN's own gap and band edges above, and the energy by which the perfect crystal traps a carrier, which therefore compares only roughly with the energies here.", "At a charge of +1, it has 1 C at 1.61 Å, where O had 1 C at 1.16 Å, and lies 0.3 Å off the site. At a charge of 0, with one unpaired electron and 78% of the atoms' spin on one C and one Cr, it has 1 C at 1.69 Å, where O had 1 C at 1.16 Å, and lies 0.5 Å off the site. At a charge of −1, it has 1 C at 1.87 Å, where O had 1 C at 1.16 Å, and lies 0.6 Å off the site.", "By these energies the crystal can't form from H₂ and O₂ at 1000 K and 1 bar (−0.71 eV for H and −1.10 eV for O), so, of the growths that its competing phases allow, the one that needs the least of those gases is taken, whether or not it is the best. These energies put the crystal 354 meV per atom above its competing phases of other formulas, so it is taken as level with them, which narrows the chemical potentials' range or fixes them.", "At a charge of +1 the defect can capture an electron from the conduction-band bottom, which frees 2.54 eV. The atoms then move, by 2.7 amu^½ Å in mass-weighted distance, and give 0.78 eV to phonons, so the emission peaks at 1.76 eV. Of that relaxation, 0.12 eV is the correction for the cell's size, mostly for the ions' polarisation beyond it. The motion and its forces are only those within the cell. By the forces that set off that motion, the phonons' mean energy is 79 meV. That makes the band 0.58 eV wide at half its height in the cold, and 0.61 eV at 300 K. The classical barrier to capture and the Huang–Rhys factor are too sensitive to the small forces that were left on the initial structure to be given. Any error in HSE06's gap passes into these energies. Stiff modes rule the phonons' mean energy, so a Huang–Rhys factor made from it would be a lower bound. The electron is taken from its band's edge, though by this method it first traps itself in this crystal, by 0.48 eV, which would lower the zero-phonon line by as much. In our tests in GaN, this method's emission peaks were 0.15 to 0.9 eV too low.", "No growth is in equilibrium with so unstable a crystal. Its own atoms' chemical potentials are on average 0.35 eV higher than those that are used, and one element's may be many times that, which would shift the formation energies, but not the levels. The supercell's shape and volume were held, and the strain around this Cl reaches its images, so the formation energies may be too high or too low."]}, "run_times": {"this_property": ["Our DFT code, r²SCAN single point, 2 runs (38 atoms): 7 s (36 k-points) and 11 s (108 k-points) on 16 vCPUs (AMD EPYC).", "Our DFT code, r²SCAN single point with band energies, 3 runs (38 atoms): from 8 s (36 k-points, bands at 38 k-points) to 16 s (36 k-points, bands at 87 k-points) on 16 vCPUs, summing to 35 s.", "Our DFT code, HSE06 single point with band energies (38 atoms, 20 k-points, bands at 2 k-points): 2.6 min on 16 vCPUs (Intel Xeon).", "Our DFT code, r²SCAN DFPT Γ-point phonons, permittivity and Born charges with their ground state (38 atoms, 36 k-points, further k-points of its own for the field's response): 2.1 min on 16 vCPUs (Intel Xeon).", "pydefect, finite-size charge corrections, 11 runs: 2 to 4 s each on 4 vCPUs, summing to 27 s.", "Our DFT code, r²SCAN+rVV10 single point, 4 runs (114 atoms, 1 k-point): from 28 s to 99 s (spin-polarised) on 4 vCPUs (Intel Xeon), summing to 3.8 min.", "Our DFT code, r²SCAN+rVV10 single point with band energies (38 atoms, 48 k-points, bands at 4 k-points): 21 s on 4 vCPUs (Intel Xeon).", "Its runs, timed or not, include those on the perfect crystal, and any on an element, but not those behind its hull of competing phases."]}}